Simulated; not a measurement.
{"formula": "Ca5Si2O8(SO4)", "space_group": "Pnma", "property": "refractive index and optical absorption", "method": {"name": "r²SCAN by independent particles, moved to HSE06's gap, without excitons, local fields, phonons or spin–orbit coupling", "program": "dft", "known_error": "In our tests on 54 crystals with direct gaps over 1.2 eV, it missed the refractive index measured below the gap by 3% on average, while Abbe numbers were about a quarter too high, and absorption near the edge was often only half the measured."}, "notes": ["The onsets share the error of HSE06's gap. In our tests on 19 crystals other than halides to which it gave over 6 eV, HSE06 missed the measured gap, mostly an edge of absorption, by 0.65 eV on average, and was usually too narrow.", "The remaining notes are on the crystal's structure and ground state.", "The gap in r²SCAN is typically 20 to 30% too narrow, by our tests."], "structure": {"cell": {"a": 6.834, "b": 15.364, "c": 10.167}, "sites": [["Ca", "4c", 0.0482, 0.25, 0.1896], ["Ca", "8d", 0.1366, 0.5867, 0.5678], ["Ca", "8d", 0.144, 0.5963, 0.1589], ["Si", "8d", 0.1534, 0.5747, 0.8668], ["S", "4c", 0.0183, 0.25, 0.587], ["O", "4c", 0.2334, 0.25, 0.6015], ["O", "4c", 0.4556, 0.25, 0.0528], ["O", "8d", 0.0322, 0.1098, 0.0451], ["O", "8d", 0.0625, 0.6704, 0.3516], ["O", "8d", 0.1112, 0.0085, 0.7695], ["O", "8d", 0.1812, 0.0503, 0.4764], ["O", "8d", 0.2144, 0.6543, 0.7691]], "relaxed_in": "r²SCAN", "starting_structure": "a measured one from the Crystallography Open Database"}, "values": {"refractive_index_at_long_wavelengths": 1.65, "electronic_permittivity": 2.73, "refractive_index_at_589_nm": 1.67, "refractive_index_at_589_nm_by_polarisation": {"along a": 1.67, "along b": 1.67, "along c": 1.66}, "birefringence_at_long_wavelengths": 0.004, "birefringence_at_589_nm": 0.004, "abbe_number": 66, "onset_of_direct_absorption_at_1_per_μm_eV": 7.02, "onset_above_band_gap_eV": 0.82, "onset_of_direct_absorption_at_10_per_μm_eV": 8.0, "direct_absorption_at_589_nm_per_μm": 0, "efficiency_of_an_ideal_solar_cell_0.5_μm_thick_by_direct_absorption_percent": 0.0}, "measured": ["Measured: refractive index 1.638 (silicocarnotite type, at 589 nm, middle principal value).", "Measured: refractive index 1.64 (silicocarnotite type, at 589 nm, greatest principal value).", "Measured: refractive index 1.63 (ternesite, least principal value, natural mineral).", "Measured: refractive index 1.637 (ternesite, middle principal value, natural mineral).", "Measured: refractive index 1.632 (silicocarnotite type, at 589 nm, least principal value).", "Measured: refractive index 1.64 (ternesite, greatest principal value, natural mineral)."], "ground_state": {"method": "r²SCAN", "program": "dft", "energy_above_hull_meV_per_atom": 2, "magnetic_order": "none"}, "notes_on_the_results": {"notes": ["Every transition is moved up by 1.09 eV, which makes the least direct gap 6.22 eV, as in HSE06. That is also its band gap, to within 0.02 eV.", "The transition across r²SCAN's least direct gap, at Γ, is forbidden or nearly so: its Kane energy 2|p|²/m is under 0.01 eV. The first transition at that point whose mean Kane energy is 1 eV or more lies 0.94 eV higher.", "Direct absorption that is under 1 per μm, but can still matter in a thick piece, begins at the least direct gap of 6.22 eV.", "Some polarisation reaches 1 per μm at 6.74 eV, and at 7.21 eV all of them do, a spread of 0.46 eV. By axis, it is first reached at 7.18 eV along a, 6.74 eV along b and 7.21 eV along c.", "Up to 13 eV, the mean ε₂, smoothed, has a peak of 3.8 at 10.0 eV."]}, "run_times": {"this_property": ["HSE06 single point with band energies (80 atoms, 6 k-points, bands at 7 k-points): 1.7 min on 32 vCPUs (AMD EPYC).", "r²SCAN single point with independent-particle optics, 2 runs (80 atoms, 16 k-points): 88 s (1 k-point for the optics, 246 empty bands) and 41 min (331 empty bands) on 16 vCPUs (AMD EPYC).", "Together these used 12 vCPU-hours."]}}